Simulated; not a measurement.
{"compound": "SbI3", "formula": "I3Sb", "g_per_mol": 502.5, "smiles": "[I][Sb]([I])[I]", "crystal": "The start is a measured structure (Trotter and Zobel, 1966, Zeitschrift fuer Kristallographie, Kristallgeometrie, Kristallphysik, Kristallchemie (-144,1977) 123 67; COD 8104286). As it's used here, it's in R-3 and is made of molecules, with 2 I3Sb in a primitive cell.", "method": "Plane-wave PAW DFT in VASP 6.6.1, at 520 eV, without spin–orbit coupling. rev-vdW-DF2 relaxed the crystal, with its cell and in its starting symmetry unless a mode at Γ proved clearly unstable, and the free molecule. r²SCAN-D4, r²SCAN+rVV10 and, in all but the dearest crystals, PBE0-D4 are single points on those structures. The compound is taken to stay this crystal and to evaporate whole: melting, other crystal forms, the loss of a ligand and decomposition weren't calculated, so a value doesn't show that it can be sublimed. Each molecule is in a cube that keeps it over 9 Å from its images, with a dipole correction. The crystal's k-mesh is 2×2×2 for its energies, in a primitive cell of 7.5×7.5×8.2 Å. PBE0's exact exchange is cut off at 7 Å in both phases. No larger or smaller molecule was tried in the vapour. Every method shares rev-vdW-DF2's harmonic vibrations. The crystal has no thermal expansion or disorder, which overstates the entropy of sublimation and the pressure. The gas is ideal, with one conformer and any mirror image. Above its melting point the real pressure is the liquid's, which is lower. The vibrations come from finite differences, of 0.015 Å in the gas and 0.015 Å in the crystal, in a cell of 64 atoms at one k-point, with Phonopy and no dipole–dipole correction. Imaginary modes count as real, and none as under 8 cm⁻¹.", "known_errors": ["In a check against measurements, rev-vdW-DF2 met our marks for enthalpies and temperatures, but missed our mark for changes between like compounds. They're mostly halides, carbonyls, cyclopentadienyls and β-diketonates, with no amide or alkoxide. Some vibrations, single points and gases' shapes were redone after its first scores.", "On 69 measured crystals the enthalpy's mean error was 13% in rev-vdW-DF2, 13% in r²SCAN-D4, 19% in r²SCAN+rVV10 and 11% in PBE0-D4, with biases of +8%, +3%, +17% and +3%. Part of that is the measurements', as two of one compound differ by 13% on average, in the 39 that have several. In rev-vdW-DF2 the change between 92 like pairs was off by 14 kJ/mol (81% of its mean size), with the right sign in 40 of the 53 changes of 10 kJ/mol or more.", "On 29, the kelvins at which a measured pressure is reached were off by 8%, 12%, 8% and 12%, in that order of methods, and the pressures by a mean 1.0, 1.6, 1.0 and 1.7 powers of ten. For the 16 metal-organics, hypothetical packings included, log10 of the calculated pressure over the measured one averaged +1.2, +1.9, +0.1 and +2.4, and 9 M(acac)3's entropies of sublimation were 12 to 20% too high, which r²SCAN+rVV10's high enthalpies offset.", "Hypothetical packings were off by 24% in 25 enthalpies and 15% in 6 temperatures, in rev-vdW-DF2. The worst temperature, ZrBr4's, was off by -44%.", "A second DFT program, our DFT code, repeated 44 early crystals' static energies on the same structures. It differed by a mean 1.5% in r²SCAN+rVV10, but was always lower in rev-vdW-DF2: by 4 to 7% for compounds with carbon, and by up to 18% for halides.", "In small crystals, 680 eV (six tested) or finer grids (five) moved the static energies by 0.6% at most. Another 3 Å on the least vacuum and the mesh's least repeat (eleven) moved them by up to 0.3%, or 2% in SbI3. A larger cell for the vibrations moved six crystals' entropies by up to 1.6%, and their lowest optical modes by up to 7%, but in 39 whose first cell had forces of over 0.04 eV/Å it moved the entropy by up to 6%, and in 17 of those a low mode by 10 to 58%. ", "For a random 30 early molecules of over 35 atoms, a longer search of the gas's shapes, from another seed, gained at most 0.6 kJ/mol (0.3% of the static energy). "], "spin": {"net_unpaired_electrons": "0", "about": "No other spin of the crystal's own molecule was calculated."}, "sublimation": [{"change": "SbI3, crystal → SbI3, gas", "static_energy_kJ_per_mol": {"rev-vdW-DF2": 127.7, "r²SCAN-D4": 95.7, "r²SCAN+rVV10": 109.1, "PBE0-D4": 120.3, "range": "32.0 kJ/mol, 28% of their mean size"}, "enthalpy_at_298_K_kJ_per_mol": {"rev-vdW-DF2": 122.9, "r²SCAN-D4": 90.8, "r²SCAN+rVV10": 104.3, "PBE0-D4": 115.5, "range": "32.1 kJ/mol, 30% of their mean size"}, "entropy_at_298_K_and_1_bar_J_per_mol_K": 185, "zero_point_change_kJ_per_mol": -1.0}], "vapour_pressure_over_the_crystal": {"°C": [25, 200, 250, 300], "K_at_which_it_is_133_Pa_(1_Torr)": {"rev-vdW-DF2": 516, "r²SCAN-D4": 379, "r²SCAN+rVV10": 436, "PBE0-D4": 484, "range": "137 K, 30% of their mean size"}}, "parts_of_the_first_static_energy_kJ_per_mol": {"parting_the_rigid_molecules_in_rev-vdW-DF2": 215.3, "their_relaxing_in_the_gas_in_rev-vdW-DF2": -87.6, "the_D4_term_of_r²SCAN-D4": 41.4, "the_D4_term_of_PBE0-D4": 105.5}, "in_rev-vdW-DF2": {"mean_bonds_Å": {"measured": {"Sb–I": 2.867}, "relaxed_crystal": {"Sb–I": 3.03}, "gas": {"Sb–I": 2.753}}, "crystal": {"density_g_per_cm3": 4.998, "short_contacts_between_molecules_Å": {"I···Sb": 3.07, "Sb···Sb": 4.31, "I···I": 4.17}, "lowest_optical_modes_at_Γ_cm-1": "35 35 40 42 53 53 53 61 61 61 85 85", "space_group": "R-3", "hall_symbol": "-R 3", "cell_Å_and_degrees": [7.465, 7.465, 20.754, 90.0, 90.0, 120.0], "fractional_sites": "I 0.3314 0.0030 0.2525; Sb 0.0000 0.0000 0.1675"}, "gas": {"SbI3": {"search": "The learned potential OrbMol-v2 relaxed 8 shaken starts, with any groups turned, and no other isomer tried. DFT relaxed the shape that it has in the crystal's start, and the potential's lowest. They ended within 0.3 kJ/mol.", "dipole_D": 1.53, "symmetry_within_0.3_Å": {"symmetry_number": 3}, "lowest_modes_cm-1": "50 50 68 186 186 187", "structure_Å": "I 1.228 1.922 -0.907; I 0.989 -1.239 1.874; I -1.589 -1.167 -1.462; Sb -0.654 0.504 0.516"}}}, "doubts": ["Some of these results are doubtful; see the notes after them."], "notes_on_the_results": {"doubts": ["In the relaxed crystal Sb–I is over 4% from the measured length, so the spin, the functional or the measured structure may be wrong.", "In the gas Sb–I is over 6% from the crystal's length, so the molecule's own bonding changes as it leaves."]}, "run_times": ["r²SCAN single point on a molecule, to choose its spin, in VASP (4 atoms): 35 s on 16 vCPUs (AMD EPYC).", "rev-vdW-DF2 relaxation of a crystal and its cell in VASP (8 atoms): 105 s on 16 vCPUs (AMD EPYC).", "rev-vdW-DF2 force constants of a crystal by finite differences in VASP (64 atoms): 1,144 s on 16 vCPUs (AMD EPYC).", "phonons and free energies from the force constants, in Phonopy (8 atoms): 2 s on 4 vCPUs (AMD EPYC).", "single points on a crystal, up to r²SCAN+rVV10, in VASP (8 atoms): 66 s on 16 vCPUs (AMD EPYC).", "single points on a crystal, up to PBE0, in VASP (8 atoms): 143 s on 16 vCPUs (AMD EPYC).", "rev-vdW-DF2 single point on a molecule in its crystal's shape, in VASP (4 atoms): 59 s on 16 vCPUs (AMD EPYC).", "a search of a molecule's shapes, with the learned potential OrbMol-v2 (4 atoms): 15 s on 8 vCPUs (AMD EPYC).", "rev-vdW-DF2 relaxation of a molecule in VASP, 2 runs (4 atoms): 109 to 173 s each on 16 vCPUs (AMD EPYC).", "rev-vdW-DF2 force constants of a molecule by finite differences in VASP (4 atoms): 410 s on 16 vCPUs (AMD EPYC).", "single points on a molecule, up to r²SCAN+rVV10, in VASP (4 atoms): 130 s on 16 vCPUs (AMD EPYC).", "single points on a molecule, up to PBE0, in VASP (4 atoms): 50 s on 16 vCPUs (AMD EPYC)."]}